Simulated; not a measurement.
{"formula": "Zr4GaC2As", "space_group": "P-6m2", "property": "Bader charges", "method": {"name": "r²SCAN, with Bader's analysis of the density", "program": "our DFT code", "known_error": "In our tests on over 100 crystals, our DFT code's and VASP's mean charges of an element differed by 0.01 e in the median, and by about 0.3 e at most, in perchlorates, where our DFT code's match a calculation with all the electrons."}, "notes": ["Sites are numbered by element in the order of the structure's list, and are given only where an element's atoms differ by 0.05 e or more.", "A Bader charge is not an oxidation state: in a salt it's usually smaller, and in an alloy it also counts how the atoms share the space.", "Our own script averages the atoms' charges, and gives any maximum of the density on a bond between two like atoms of a non-metal or metalloid to those atoms.", "Electrons between the atoms, as in an electride, count as an atom's unless the density has a maximum there."], "values": {"mean_charges_e": {"Zr": 1.73, "Ga": -1.13, "C": -2.18, "As": -1.41}, "charges_of_unlike_sites_e": {"Zr1": 1.79, "Zr2": 1.67}, "mean_basin_volumes_Å3": {"Zr": 13.5, "Ga": 25.9, "C": 15.3, "As": 23.4}}, "structure": {"cell": {"a": 3.409, "c": 13.316}, "sites": [["Zr", "2g", 0, 0, 0.3559], ["Zr", "2h", "1/3", "2/3", 0.1664], ["Ga", "1a", 0, 0, 0], ["C", "2i", "2/3", "1/3", 0.2601], ["As", "1d", "1/3", "2/3", 0.5]], "relaxed_in": "r²SCAN", "starting_structure": "a calculated one from the Open Quantum Materials Database"}, "ground_state": {"method": "r²SCAN", "program": "our DFT code", "energy_above_hull_meV_per_atom": 51, "magnetic_order": "none"}, "run_times": {"this_property": ["Our DFT code, r²SCAN single point with Bader charges (8 atoms, 900 k-points): 31 s on 4 vCPUs (AMD EPYC)."]}}